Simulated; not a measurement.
{"formula": "C2H6AlCl3Te", "space_group": "Pbcm", "property": "refractive index and optical absorption", "method": {"name": "r²SCAN+rVV10 by independent particles, moved to HSE06's gap, without excitons, local fields, phonons or spin–orbit coupling", "program": "dft", "known_error": "In our tests on three crystals of molecules or rare-gas atoms the refractive index was 6 to 9% too high, partly because their relaxed cells are denser than the measured ones."}, "notes": ["If p, d or f levels of Te form a band edge, spin–orbit coupling mixes them, which can brighten a weak or forbidden transition, though not one that parity forbids, and can shrink the spread between polarisations.", "The onsets rest on HSE06's gap, which is too narrow in such crystals, and leave out excitons, which lower a real edge and so take back much of that error, or reverse it. In our two tests, that gap lay 0.3 and 0.4 eV above the measured edge of absorption.", "Coordinates of k are in the reciprocal axes of the conventional cell.", "The remaining notes are on the crystal's structure and ground state.", "In a crystal of molecules, the gap in r²SCAN+rVV10 was typically 35 to 45% narrower than by G₀W₀ in our tests."], "values": {"refractive_index_at_long_wavelengths": 1.74, "electronic_permittivity": 3.04, "refractive_index_at_589_nm": 1.78, "refractive_index_at_589_nm_by_polarisation": {"along a": 1.77, "along b": 1.76, "along c": 1.8}, "birefringence_at_long_wavelengths": 0.036, "birefringence_at_589_nm": 0.035, "abbe_number": 35, "onset_of_direct_absorption_at_1_per_μm_eV": 5.13, "onset_above_band_gap_eV": 0.17, "onset_of_direct_absorption_at_10_per_μm_eV": 6.0, "direct_absorption_at_589_nm_per_μm": 0, "efficiency_of_an_ideal_solar_cell_0.5_μm_thick_by_direct_absorption_percent": 0.0}, "structure": {"cell": {"a": 6.17, "b": 13.019, "c": 10.334}, "sites": [["Al", "4d", 0.0354, 0.0607, 0.25], ["C", "8e", 0.361, 0.6418, 0.6018], ["H", "8e", 0.2795, 0.6411, 0.5087], ["H", "8e", 0.4551, 0.7118, 0.615], ["H", "8e", 0.4607, 0.5737, 0.6138], ["Te", "4d", 0.1198, 0.8578, 0.25], ["Cl", "4d", 0.3092, 0.5775, 0.25], ["Cl", "8e", 0.1723, 0.1201, 0.0758]], "relaxed_in": "r²SCAN+rVV10", "starting_structure": "a measured one from the Crystallography Open Database"}, "ground_state": {"method": "r²SCAN+rVV10", "program": "dft", "energy_above_hull_meV_per_atom": 75, "magnetic_order": "none"}, "notes_on_the_results": {"notes": ["Every transition is moved up by 0.74 eV, which makes the least direct gap 5.06 eV, as in HSE06. The band gap in HSE06 is 4.96 eV, and without phonons nothing is absorbed between the two.", "The transition across r²SCAN+rVV10's least direct gap, at a point near k = (0, 0, 0.33), is forbidden or nearly so: its Kane energy 2|p|²/m is under 0.01 eV. The first transition at that point whose mean Kane energy is 1 eV or more lies 1.18 eV higher.", "Some polarisation reaches 1 per μm at 5.10 eV, and at 6.21 eV all of them do, a spread of 1.11 eV. By axis, it is first reached at 6.08 eV along a, 5.10 eV along b and 5.41 eV along c.", "Up to 12 eV, the mean ε₂, smoothed by 0.1 eV, has peaks of 3.3 at 6.5 eV, 4.1 at 8.4 eV, 3.7 at 9.5 eV and 3.9 at 11.3 eV."]}, "run_times": {"this_property": ["HSE06 single point with band energies (52 atoms, 12 k-points, bands at 8 k-points): 33 s on 32 vCPUs (Intel Xeon).", "r²SCAN+rVV10 single point with independent-particle optics (52 atoms, 24 k-points, 12-point k-mesh for the optics, 277 bands, k·p interpolation between the k-points): 31 s on 16 vCPUs (AMD EPYC).", "r²SCAN+rVV10 single point with independent-particle optics (52 atoms, 24 k-points, 1 k-point for the optics, 94 empty bands): 27 s on 16 vCPUs (AMD EPYC).", "Together these used 33 vCPU-minutes."]}}